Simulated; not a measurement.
{"formula": "Ca2MgIrO6", "space_group": "P2_1/c", "property": "effective masses", "method": {"name": "r²SCAN without spin–orbit coupling or phonons, as the bare bands' conductivity masses, averaged over each edge's carriers at 300 K", "program": "The DFT code and BoltzTraP2 26.3.1", "known_error": "We have no test on magnets, whose masses depend strongly on the functional."}, "notes": ["A carrier's mass is the harmonic mean over directions.", "The distance to the next band is the least at one k-point, among the states within 0.1 eV of the edge.", "The masses are averaged over magnetic domains.", "Spin–orbit coupling on its heavy atoms can change the masses markedly.", "The moments are held in their order, which a real crystal may have lost at 300 K. Another order, even of nearly the same energy, can halve or double a heavy mass.", "The remaining notes are on the crystal's structure and ground state.", "The ground state's band edges weren't searched for again with spin–orbit coupling, so its gap with that may be too wide. The ground state's two gaps alone don't show whether spin–orbit coupling has inverted the bands.", "The magnetic orders were compared without spin–orbit coupling, which is strong on Ir, and can change which is lowest.", "r²SCAN can choose the wrong magnetic order, or give one to a crystal that really has none."], "caution": "Some of these results are doubtful; see the notes after them.", "values": {"electron_mass_mₑ": 1.3, "electron_masses_by_direction_mₑ": {"at 11° from the normal to the ab plane": 0.89, "along b": 1.6, "at 11° from a": 1.8}, "electron_density_of_states_mass_mₑ": 2.4, "effective_density_of_conduction_states_at_300_K_per_cm3": 9.4e+19, "distance_to_the_next_conduction_band_of_its_spin_eV": 0.27, "hole_mass_mₑ": 2.4, "hole_masses_by_direction_mₑ": {"at 2° from the normal to the ab plane": 1.9, "along b": 2.4, "at 2° from a": 3.2}, "hole_density_of_states_mass_mₑ": 2.3, "effective_density_of_valence_states_at_300_K_per_cm3": 8.8e+19, "distance_to_the_next_valence_band_of_its_spin_eV": 0.16}, "structure": {"cell": {"a": 5.384, "b": 5.546, "c": 9.377, "beta": 125.02}, "sites": [["Ca", "4e", 0.2614, 0.0548, 0.7486], ["Mg", "2a", 0, 0, 0], ["Ir", "2d", 0.5, 0, 0.5], ["O", "4e", 0.1688, 0.0263, 0.258], ["O", "4e", 0.2554, 0.6961, 0.0445], ["O", "4e", 0.3565, 0.214, 0.0487]], "relaxed_in": "r²SCAN", "starting_structure": "a calculated one from the Alexandria database"}, "ground_state": {"method": "r²SCAN", "program": "dft", "energy_above_hull_meV_per_atom": 0, "magnetic_order": "antiferromagnetic"}, "notes_on_the_results": {"notes": ["The gap of these bands, 0.47 eV, is well under HSE06's, 1.63, but HSE06 can overstate the gaps of such compounds, so either may be the nearer.", "The real crystal may be a metal, without these band edges.", "The magnetic cell is twice as large as the crystal's primitive cell. That folds the bands, so the next band can be the same one, brought from another wavevector.", "The remaining notes are on the crystal's structure and ground state.", "Without a U, the gap in r²SCAN of a compound with moments on an open d shell can be several times too narrow."]}, "run_times": {"this_property": ["r²SCAN single point with band energies, 5 runs (40 atoms, 96 k-points, spin-polarised): from 84 s (bands at 68 k-points) to 3.6 min (bands at 281 k-points) on 16 vCPUs (AMD EPYC), summing to 13 min.", "BoltzTraP2, band interpolation and Boltzmann transport (40 atoms, 22 bands, 587 irreducible k-points): 11 s on 4 vCPUs (AMD EPYC).", "Together these used 3.6 vCPU-hours."]}}